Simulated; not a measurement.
{"formula": "Cu2GeSe3", "space_group": "Cc", "property": "point defect", "of": {"defect": "Se on Ge's site"}, "method": {"name": "r²SCAN supercell at one k-point, searched from several starting structures in PBEsol, corrected for its size, and set against HSE06's band edges", "program": "VASP 6.6.1, with our DFT code for the band edges and the permittivity, and pydefect 0.10.1 for the correction", "known_error": "This sort of defect wasn't checked systematically, but donors' levels deeper than 0.1 eV were 0.4 eV from measured ones on average, and anion vacancies' 0.6 eV; formation energies were 0.5 eV off for Schottky and Frenkel pairs, nearly all in halides, and a like calculation of neutral oxygen vacancies was 0.8 eV off; those tests had no host whose gap r²SCAN closes."}, "notes": ["Charges from +2 to −2 were calculated, in a supercell of 48 atoms whose images lie 10.4 Å apart. There, at one mean-value k-point, away from Γ, VASP relaxed 16 defect structures with PBEsol, and then, with r²SCAN, the best at each charge that the defect held. A relaxation stops, often at its first step in the second functional, once it is predicted to gain under 4 meV more in the first or 8 meV in the second, and that gain is counted. One that runs out of steps may have up to 50 meV left. The size correction (after Kumagai and Oba) uses a static permittivity of 14.4 to 19.3 by axis, from our DFT code's perturbation theory with r²SCAN. That functional gives this crystal a direct gap of only 0.12 eV, so the permittivity is a rough one, from a coarse k-mesh that avoids the points of high symmetry.", "Aligned by the mean electrostatic potential, HSE06's valence-band top lies 0.48 eV below r²SCAN's, and its conduction-band bottom 0.09 eV below r²SCAN's, whose gap is 0.07 eV with the supercell's settings. Unless it is said below, a deep level stays put while those edges move, so its depth changes by that edge's shift.", "The remaining notes are on the crystal's structure and ground state.", "r²SCAN puts Cu's and Ag's filled d levels too high, so such a compound's gap is typically 0.6 to 1.1 eV too narrow, and can close."], "caution": "Some of these results are doubtful; see the notes after them.", "structure": {"cell": {"a": 6.784, "b": 11.822, "c": 6.826, "beta": 109.16}, "sites": [["Cu", "4a", 0, 0.0842, 0], ["Cu", "4a", 0.0117, 0.2521, 0.5025], ["Ge", "4a", 0.0228, 0.4129, 0.0196], ["Se", "4a", 0.3798, 0.0847, 0.1314], ["Se", "4a", 0.3851, 0.2498, 0.6321], ["Se", "4a", 0.3931, 0.4151, 0.1281]], "relaxed_in": "r²SCAN", "starting_structure": "a measured one from the Crystallography Open Database"}, "values": {"host_band_gap_eV": 0.46, "stable_charges": [0, -1, -2], "further_charges_may_be_stable": true, "transition_levels": [{"charges": "0/-1", "above_valence_band_eV": 0.14, "below_conduction_band_eV": 0.32, "kind": "probably a shallow acceptor"}, {"charges": "-1/-2", "above_valence_band_eV": 0.41, "below_conduction_band_eV": 0.04}], "formation_energy_with_fermi_level_at_valence_band_top_eV": {"0": 3.29, "-1": 3.43, "-2": 3.84}, "formation_energy_with_fermi_level_in_mid_gap_eV": 3.2, "growth_for_these_energies": {"favours_the_defect": "most", "chemical_potentials_from_elements_at_0_K_eV": {"Se": -0.48, "Ge": 0.0}, "in_equilibrium_with": ["the phases into which the crystal would decompose, in its place", "solid GeSe₂ from the Materials Project", "solid Cu₅Ge₂Se₇ (structure by analogy)"]}, "unpaired_electrons": {"0": 0, "-1": 1, "-2": 0}}, "ground_state": {"method": "r²SCAN", "program": "our DFT code", "energy_above_hull_meV_per_atom": 12, "magnetic_order": "none"}, "notes_on_the_results": {"notes": ["At a charge of 0 and −1 the hole has a wide orbital made of the band's own states, so that hole's energy is counted from the valence-band top, and moves with it from r²SCAN to HSE06.", "At a charge of 0, it has 3 Se at 2.47 to 2.69 Å, where Ge had 4 Se at 2.37 to 2.51 Å (of which 1 Se is now 3.41 Å away), and lies 0.8 Å off the site. At a charge of −1, with one unpaired electron and 49% of the atoms' spin on four Cu and three Se, it has 3 Se at 2.48 to 2.72 Å, where Ge had 4 Se at 2.37 to 2.51 Å (of which 1 Se is now 3.39 Å away), and lies 0.8 Å off the site. At a charge of −2, it has 3 Se at 2.50 to 2.75 Å, where Ge had 4 Se at 2.37 to 2.51 Å (of which 1 Se is now 3.41 Å away), and lies 0.8 Å off the site.", "These energies put the crystal 12 meV per atom above its competing phases of other formulas, which is within the functional's error, so it is taken as level with them, which narrows the chemical potentials' range or fixes them.", "That near the conduction-band bottom, and at so high a charge, (−1/−2) may not lie in the gap at all, given the error of the correction for the cell's size.", "These further numbers aren't settled. A state at a charge of +1 isn't counted, since some of the charge is in a band. If it is counted, then by r²SCAN's own states, at +1, 0, −1 and −2, (+1/−1) lies 0.21 eV below the conduction-band bottom. A carrier in a wide orbital is counted from its band edge there, and moves with it from r²SCAN to HSE06. The energy of so spread a hole depends on the cell. At its one k-point, the perfect crystal's highest filled level lies 0.04 eV below the valence-band top. The formation energy in mid-gap is then 3.15 eV, under the conditions of growth that favour the defect most.", "By a count of its electrons it could be a donor, but no run at a positive charge gave a state that is counted. r²SCAN's valence band lies above HSE06's, and may cover a donor level. So any level near that band may be wrong, and a positive charge may be stable.", "The level (0/−1) is probably shallow, since nearly all of its depth is the correction for the cell's size. Only the nearest neighbours are listed, so longer bonds may be left out."]}, "run_times": {"this_property": ["Our DFT code, r²SCAN single point (12 atoms, 36 k-points): 11 s on 4 vCPUs (Intel Xeon 6975P-C).", "Our DFT code, HSE06 single point with band energies, 2 runs (12 atoms, 4×4×4 k-mesh): 3.0 min (bands at 4 k-points) and 3.8 min (bands at 5 k-points) on 16 vCPUs (AMD EPYC).", "Our DFT code, HSE06 single point (12 atoms, 4×4×4 k-mesh): 2.2 min on 16 vCPUs (AMD EPYC).", "Our DFT code, r²SCAN single point with band energies (12 atoms, 80 k-points, bands at 4 k-points): 23 s on 4 vCPUs (AMD EPYC).", "Our DFT code, r²SCAN DFPT permittivity and Born charges with their ground state (12 atoms, 36 k-points): 4.6 min on 16 vCPUs (AMD EPYC).", "Our DFT code, r²SCAN DFPT Γ-point phonons with their ground state (12 atoms, 36 k-points): 34 min on 16 vCPUs (AMD EPYC).", "pydefect, finite-size charge corrections, 13 runs: 2 to 3 s each on 4 vCPUs (AMD EPYC), summing to 30 s.", "Its runs, timed or not, include those on the perfect crystal, and any on an element, but not those behind its hull of competing phases."]}}